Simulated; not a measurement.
{"formula": "Sr(NO3)2", "space_group": "Pa-3", "property": "point defect", "of": {"defect": "interstitial Cu"}, "method": {"name": "HSE06 supercell at one k-point, with the atoms held where r²SCAN left them after a search in PBEsol, and corrected for its size", "program": "VASP 6.6.1, with our DFT code for the band gap and the permittivities, and pydefect 0.10.1 for the correction"}, "notes": ["Only its likeliest places were calculated, so a lower one may have been missed.", "The remaining notes are on the crystal's structure and ground state.", "The gap in r²SCAN is typically 20 to 30% too narrow, by our tests."], "caution": "Some of these results are doubtful; see the notes after them.", "structure": {"cell": {"a": 7.767}, "sites": [["Sr", "4a", 0, 0, 0], ["N", "8c", 0.3412, 0.3412, 0.3412], ["O", "24d", 0.0273, 0.7296, 0.7806]], "relaxed_in": "r²SCAN", "starting_structure": "a measured one from the Crystallography Open Database"}, "values": {"stable_charges": null, "transition_levels": null}, "ground_state": {"method": "r²SCAN", "program": "our DFT code", "energy_above_hull_meV_per_atom": 0, "magnetic_order": "none"}, "notes_on_the_results": {"notes": ["Charges from +3 to −3 were calculated, in a supercell of 72 atoms whose images lie 11.0 Å apart. There, at one mean-value k-point, away from Γ, VASP relaxed 17 defect structures with PBEsol, and then, with r²SCAN, the best at each charge that the defect held. A relaxation stops, often at its first step in the second functional, once it is predicted to gain under 4 meV more in the first or 8 meV in the second, and that gain is counted. One that runs out of steps may have up to 50 meV left. The size correction (after Kumagai and Oba) uses a static permittivity of 5.6.", "VASP then ran HSE06 on six of the defect's structures and on the perfect cell, with the atoms held. Those are the states that were stable in r²SCAN or might become so, with any other spin that lay lowest in PBEsol but that neither of the two could hold, and the hybrid hasn't tested any other charge. The valence-band top is the perfect cell's highest level, moved by r²SCAN's step from its k-point to the true top, and the gap of 5.9 eV is HSE06's by our DFT code.", "Its levels in HSE06 aren't settled, since not every run finished soundly.", "Counting from the valence-band top, the study from r²SCAN's energies, in the same gap, has (+2/+1) at 1.02 eV; (+1/0) at 4.26 eV; (0/−1) at 4.38 eV; (−1/−2) at 5.16 eV; (−2/−3) at 5.54 eV. Not all of that study's levels are settled.", "These further numbers aren't settled. By HSE06's own states, at +2, +1, −1, −2 and −3, (+2/+1) lies 1.16 eV above the valence-band top, (+1/−1) lies 1.45 eV below the conduction-band bottom, (−1/−2) lies 0.62 eV below the conduction-band bottom and (−2/−3) lies 0.13 eV below the conduction-band bottom."], "on_the_method": {"known_error": "This sort of defect wasn't checked systematically, but donors' levels deeper than 0.1 eV were 0.3 eV from measured ones on average, and anion vacancies' 0.5 eV."}}, "run_times": {"this_property": ["Our DFT code, r²SCAN single point (36 atoms, 3×3×3 k-mesh): 7 s on 4 vCPUs (Intel Xeon 6975P-C).", "Our DFT code, HSE06 single point (36 atoms, 3×3×3 k-mesh): 44 s on 16 vCPUs (AMD EPYC).", "Our DFT code, HSE06 single point with band energies (36 atoms, 3×3×3 k-mesh, bands at 1 k-point): 76 s on 16 vCPUs (AMD EPYC).", "Our DFT code, r²SCAN single point with band energies (36 atoms, 54 k-points, bands at 4 k-points): 16 s on 4 vCPUs (AMD EPYC).", "Our DFT code, r²SCAN DFPT Γ-point phonons, permittivity and Born charges with their ground state (36 atoms, 3×3×3 k-mesh, further k-points of its own for the field's response): 47 s on 16 vCPUs (AMD EPYC).", "pydefect, finite-size charge corrections, 27 runs: 2 to 4 s each on 4 vCPUs, summing to 70 s.", "Its runs, timed or not, include those on the perfect crystal, and the semilocal search for the defect's structures."]}}